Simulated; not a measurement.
{"formula": "MgZnMoO4", "space_group": "Imma", "property": "band gap and magnetic moments under pressure", "method": {"name": "r²SCAN+U (U = 2.7 eV on Mo), from cells of slightly less and more volume with the shape and atoms relaxed, at 0 K", "program": "dft", "known_error": "In our tests of r²SCAN on nine mostly stiff crystals without moments, the gap's dE/d ln V was on average 1.0 eV from the measured one and its dE/dP 7 meV per GPa, though a soft crystal's error per GPa can be many times that, and those tests say nothing of a magnet's slopes."}, "notes": ["The remaining notes are on the crystal's structure and ground state.", "The gap in r²SCAN+U may be too narrow, but a U on Mo or W can also open a gap in a crystal that is really a metal.", "r²SCAN+U can choose the wrong magnetic order, or give one to a crystal that really has none."], "caution": "Some of these results are doubtful; see the notes after them.", "values": {"gap_slope_with_pressure_meV_per_GPa": -3.7, "gap_slope_with_log_volume_eV": 0.6, "least_direct_gap_slope_with_log_volume_eV": 0.13, "log_moment_slope_with_log_volume": 0.47, "hydrostatic_bulk_modulus_GPa": 161}, "structure": {"cell": {"a": 6.059, "b": 5.993, "c": 8.604}, "sites": [["Mg", "4c", 0.25, 0.25, 0.25], ["Zn", "4e", 0, 0.25, 0.6335], ["Mo", "4a", 0, 0, 0], ["O", "8h", 0, 0.0143, 0.2307], ["O", "8i", 0.2393, 0.25, 0.0073]], "relaxed_in": "r²SCAN+U (U = 2.7 eV on Mo)", "starting_structure": "a calculated one from the Alexandria database"}, "ground_state": {"method": "r²SCAN+U", "program": "dft", "energy_above_hull_meV_per_atom": 17, "band_gap_eV": 1.29, "magnetic_order": "antiferromagnetic"}, "notes_on_the_results": {"notes": ["With 2% less and more volume (steps of 0.02 in ln V), and the shape and atoms relaxed, in the same magnetic order, the pressure changes by +3.35 and −3.08 GPa, which is a bulk modulus of 161 GPa. Each 1% of volume changes a by 0.33%, b by 0.44% and c by 0.23%.", "The r²SCAN+U gap changes by −12 meV when squeezed and by +12 meV when stretched, so dE/d ln V is 0.60 eV and dE/dP is −3.7 meV per GPa.", "The least direct gap changes by −3 meV when squeezed and by +3 meV when stretched, so its dE/d ln V is 0.13 eV and its dE/dP is −0.8 meV per GPa.", "The integral of the spin density's size, which is 0.28 μB per atom, changes by −0.98% when squeezed and by +0.91% when stretched, so d ln m/d ln V is 0.47.", "Its elastic constants didn't settle whether the structure is mechanically stable, and these results are for it with its symmetry kept.", "A slope of under 1 eV in the volume is within the method's error, so even its sign is unsure.", "The remaining notes are on the crystal's structure and ground state.", "A U works against bonds between atoms of Mo or W, and favours moments in their place. In this crystal, atoms of Mo or W have moments, and their polyhedra share edges or faces. Not all such neighbours really bond. But if these do, their moments, their couplings and the gap may be false, and a form with shorter bonds may be more stable. An oxide may also seem much more stable than it is: of 36 with such moments, the U lowered the energy above the hull in 28, and by over 100 meV per atom in 11."]}, "run_times": {"this_property": ["r²SCAN+U relaxation in a fixed cell, 6 runs (14 atoms, 288 k-points, spin-polarised): from 22 s (2 steps) to 38 s (5 steps) on 16 vCPUs (AMD EPYC), summing to 2.7 min.", "r²SCAN+U single point with band energies, 3 runs (14 atoms, 288 k-points, bands at 73 k-points, spin-polarised): 15 to 22 s each on 16 vCPUs (AMD EPYC), summing to 54 s.", "Together these used 57 vCPU-minutes."]}}